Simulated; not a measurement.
{"formula": "BaPt5", "space_group": "P6/mmm", "property": "surface energy and work function", "of": {"face": "(1 0 -1 1)", "termination": "half a plane of Pt, with Pt at 0.54 Å and BaPt2 at 1.61 Å beneath it as cut"}, "method": {"name": "r²SCAN on a slab", "program": "dft", "known_error": "In our r²SCAN tests, work functions were 0.2 eV too low on average and up to 0.7 (37 faces of 16 crystals), and five elements' mean surface energies within 21% of measurement; compounds' are untested."}, "notes": ["The surface stress is rough: in our test on one face of a metal, it went from 0.8 to 1.9 N/m with the mesh and the thickness.", "The cut leaves half of one plane on each side, and a face that ends in a whole plane can have very different values.", "The cut breaks 27.7 Pt–Pt (2.69 to 3.22 Å) and 22.2 Ba–Pt (3.22 to 3.53 Å) bonds per nm², for the two new faces together.", "The slab is bare and stoichiometric. A learned potential (PET-OMat) chose its cut and starting positions, from which r²SCAN relaxed it. A reconstruction may have been missed, and no other thickness was tried.", "The values leave out spin–orbit coupling."], "structure": {"cell": {"a": 5.572, "c": 4.323}, "sites": [["Ba", "1a", 0, 0, 0], ["Pt", "2c", "1/3", "2/3", 0], ["Pt", "3g", 0.5, 0, 0.5]], "relaxed_in": "r²SCAN", "starting_structure": "a calculated one from the Materials Project", "slab": {"atoms": 60, "thickness_A": 16.1, "surface_cell": {"a": 7.05, "b": 10.57, "gamma": 75.5}}}, "values": {"surface_energy_J_per_m2": 1.63, "work_function_eV": 4.34, "tensile_surface_stress_averaged_over_directions_N_per_m": 1.4, "outer_atoms_move_out_from_slab_middle_A": {"Pt": -0.17}}, "ground_state": {"method": "r²SCAN", "program": "dft", "energy_above_hull_meV_per_atom": 0, "magnetic_order": "none"}, "notes_on_the_results": {"notes": ["Another cut of this face gives 1.62 J/m², as the mean of its two sides."]}, "run_times": {"this_property": ["The learned potential PET-OMat, first guess at the structure, which DFT may not use (6 atoms): 7 s on 4 vCPUs (Intel Xeon).", "The learned potential PET-OMat, screening and relaxations of candidate slabs, 3 runs (at most 112 atoms): from 31 s (1 face) to 3.7 min (12 faces) on 16 vCPUs, summing to 5.2 min.", "r²SCAN relaxation in a fixed cell (18 atoms, 63 k-points, cell with vacuum, 6 steps): 3.9 min on 4 vCPUs (AMD EPYC 7R43).", "r²SCAN relaxation in a fixed cell (36 atoms, 36 k-points, cell with vacuum, 5 steps): 5 s on one H100 GPU.", "r²SCAN relaxation in a fixed cell, 5 runs (cell with vacuum): from 22 s (24 atoms, 49 k-points, 4 steps) to 5.0 min (60 atoms, 24 k-points, 6 steps) on 16 vCPUs (AMD EPYC), summing to 13 min.", "r²SCAN single point, 5 runs: from 10 s (6 atoms, 1,500 k-points) to 95 s (12 atoms, 896 k-points) on 4 vCPUs, summing to 4.2 min.", "r²SCAN single point, 8 runs: from 21 s (24 atoms, 100 k-points, cell with vacuum) to 4.8 min (60 atoms, 48 k-points, cell with vacuum) on 16 vCPUs (AMD EPYC), summing to 15 min.", "Together these used 9.5 vCPU-hours and 5 s of an H100.", "These runs were for 7 cuts of its faces together."]}}